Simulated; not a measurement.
{"title": "On fluorinated monoclinic ZrO₂(-111), with 18.0 F per nm², Si(CH₃)₃(NMe₂) hands one NMe₂ to one Zr atom, and leaves with one of the surface's halogen atoms", "sort": "barrier of a ligand exchange", "process": "A model of a step in thermal atomic layer etching. Materials and reagents are varied systematically, so this pair needn't be a known or workable etch.", "equation": "F* + Si(CH₃)₃(NMe₂) → NMe₂* + SiF(CH₃)₃", "notation": "A star marks what is bound to the surface. Each gas is the one written molecule, though some would condense or form dimers, as those of Al and Ga do strongly. NMe₂ is dimethylamide.", "surface": "fluorinated monoclinic ZrO₂(-111), with 18.0 F per nm². The reacting atom is one of the top Zr atoms, chosen for its bonds to F. It starts with 5 F and 3 O as neighbours, of which 1 F is terminal. Only paths that hand the ligand to that atom were searched.", "series": [{"series": "On fluorides and fluorinated surfaces, Si(CH₃)₃(NMe₂) hands one NMe₂ to a metal atom, and leaves with one of the surface's halogen atoms", "what_changes": "the surface", "here": "fluorinated monoclinic ZrO₂(-111), with 18.0 F per nm²"}, {"series": "On fluorinated monoclinic ZrO₂(-111), with 18.0 F per nm², a reagent hands one NMe₂ to one Zr atom, and leaves with one of the surface's halogen atoms", "what_changes": "the reagent", "here": "Si(CH₃)₃(NMe₂)"}, {"series": "On fluorinated monoclinic ZrO₂(-111), with 18.0 F per nm², Si(CH₃)₃L hands one L to one Zr atom, and leaves with one of the surface's halogen atoms", "what_changes": "the ligand L", "here": "NMe₂"}], "method": {"slab": "The slab was cut from the bulk crystal, with 3 trilayers, of which the lowest is held. Some of the top layer's O were each exchanged for two F, at places that were sought with the learned potential PET-MAD and ranked in r²SCAN+rVV10. That layer is an oxyfluoride, with about a quarter of the F below the surface. Its back has the same ending, which is held too. For this record DFT relaxed all but the 48 held atoms of the slab's 132 (Zr₃₆O₄₈F₄₈), in a periodic cell of 11.97 by 12.18 Å at 114° (1.33 nm²) that is 30 Å high.", "dft": "Plane-wave PAW DFT, with a cutoff of 570 eV (around which the plane waves fade out), the Γ point alone, Gaussian smearing of 0.02 eV and a dipole correction. Each gas is one molecule in a box, at the same cutoff. Structures were converged on r²SCAN+rVV10's own forces, to 0.03 eV/Å unless a doubt says otherwise, by our optimiser, in which a learned potential only chooses the next point. Each energy is then a single point with a search for lower electronic states, magnetic ones included. The values in HSE06-D3(BJ), rev-vdW-DF2 and RPBE are such single points on r²SCAN+rVV10's structures, and not those methods' own minima or saddles. RPBE has no dispersion term, so can put a state that dispersion binds, as it does a large adsorbed molecule, far too high.", "search": "Paths were searched with the potential PET-MAD (PET-MAD-S 1.6, learned from r²SCAN without spin), with D3(BJ) added. From 15 choices of reacting atoms it relaxed 217 poses with the bonds half made, tried to climb from 32 of them to saddles, and drove the bonds from 20 other starts, and found 43 paths, repeats included. The choices were of these sorts: Si goes to a terminal F of the same Zr atom; Si goes to a terminal F that isn't bonded to that Zr atom; Si goes to a bridging F of the same Zr atom; Si goes to a bridging F that isn't bonded to that Zr atom. 3 of the lowest paths were then tried in DFT. The record gives one that runs downhill from the gas if there is one, and otherwise the lowest, preferring those without side reactions. Each saddle has a negative curvature in DFT, and was followed down on both sides. A lower path, or another reaction altogether, may exist. Any barrier between the gas and the path's start wasn't searched for in DFT. Where a path's products lie above its saddle, it was ranked mostly by their energy in the potential. The potential also searched for deeper bound states, from about 30 starts in which the ligand had already passed. By the potential, none was deep enough for its rise to the products to exceed the path's largest. DFT relaxed the adsorbed complex from a given start, which was adapted from a like gas's structure on this face.", "zero_point_terms": "They are harmonic, from the vibrations of 9 atoms at and around the reacting bonds, with all the others held. None is given for a value whose free molecule isn't wholly among those atoms.", "warnings": "The optimiser's points go through the program's interface for dynamics, which can warn of a trajectory's energy whenever the search jumps to an unrelated structure. A real change of electronic state at a given structure shows against its single point, and is then listed as a doubt."}, "known_errors": ["This sort missed our check against the temperatures at which chlorosilanes begin to exchange Cl for F on fluoride powders, which tests only an order. Over 14 cases, the path's highest point over the free reagent in r²SCAN+rVV10 put 16 of 22 like pairs (73%) in the measured order, where the mark was 75% and chance gives 50%. No other reagent or sort of surface was tested. Si(CH₃)₄, which doesn't react, lay above SiCl₄ on 5 of the 5 fluorides that have both values, where the mark was 5 of 6. No single step's measured barrier was found.", "A search with twice the effort and another seed led DFT to a highest saddle or a product over 0.1 eV lower in 8 of 28 repeated cases (by up to 1.19 eV), and to another sort of outcome in 3. On bare oxides alone, it found a lower one in 4 of 7. A finer k-mesh changed 14 cases' energies by 0.003 eV on average (0.4% of their mean size), and by at most 0.01.", "Molecules and crystals passed our check of the changes between like cases, against measured or tabulated enthalpies, which include the vibrations that these energies lack. r²SCAN+rVV10's mean errors, with their shares of the enthalpies' mean size, were 0.17 eV (5%) for 19 sublimations of halides, 0.10 eV (9%) for 13 gaseous dimers and adducts, 0.31 eV (33%) for 9 gas reactions that each exchange two to four F for Cl (half of it from InF₃ alone) and 0.33 eV (35%) for 4 reactions that form gaseous acetylacetonates. In the first two groups its values mostly lie above the enthalpies. On r²SCAN+rVV10's structures the four shares were 4, 8, 50 and 52% in HSE06-D3(BJ); 11, 10, 39 and 46% in rev-vdW-DF2; 43, 42, 41 and 53% in RPBE; 4, 5, 35 and 24% in ωB97M-V.", "Energies are electronic ones, extrapolated to no smearing, with no zero-point, thermal or entropy terms and no spin–orbit coupling. They hold for this slab and coverage, and the slab's size wasn't varied for this case."], "doubts": ["Some of these results are doubtful; see the notes after them."], "reacting_bonds": {"site_and_mechanism": "Si goes to a terminal F of the same Zr atom", "bonds_to_form": ["N146–Zr112", "Si133–F131"], "bonds_to_break": ["Si133–N146"], "bonds_free_to_break_or_stay": ["F131–Zr112"]}, "outcome": "One saddle was found on the path.", "values": [{"quantity": "barrier", "definition": "The energy of the saddle less that of the adsorbed complex. The path itself starts 0.74 eV above the latter, and no barrier between those two was calculated.", "eV": {"r²SCAN+rVV10": 1.82, "HSE06-D3(BJ)": 1.78, "rev-vdW-DF2": 1.78, "RPBE": 2.12}, "agreement": "The slab's 3 methods with dispersion span 0.04 eV, or 2% of r²SCAN+rVV10's value.", "zero_point_term_to_add_eV": {"r²SCAN+rVV10": -0.02}}, {"quantity": "saddle's energy from the gas", "definition": "The energy of the saddle less that of the reactants apart. It's negative where the saddle lies below the gas's level.", "eV": {"r²SCAN+rVV10": 0.53, "HSE06-D3(BJ)": 0.48, "rev-vdW-DF2": 0.61, "RPBE": 1.86}, "agreement": "The slab's 3 methods with dispersion agree on the sign, and span 0.13 eV, or 25% of r²SCAN+rVV10's value. RPBE, without dispersion, has the same sign as r²SCAN+rVV10."}, {"quantity": "reverse barrier", "definition": "The energy of the saddle less that of the path's end.", "eV": {"r²SCAN+rVV10": 0.83, "HSE06-D3(BJ)": 0.97, "rev-vdW-DF2": 0.94, "RPBE": 1.55}, "agreement": "The slab's 3 methods with dispersion span 0.14 eV, or 17% of r²SCAN+rVV10's value.", "zero_point_term_to_add_eV": {"r²SCAN+rVV10": -0.02}}, {"quantity": "adsorption energy", "definition": "The energy of the adsorbed complex less that of the reactants apart. It's negative where the gas binds, before it reacts.", "eV": {"r²SCAN+rVV10": -1.3, "HSE06-D3(BJ)": -1.3, "rev-vdW-DF2": -1.17, "RPBE": -0.26}, "agreement": "The slab's 3 methods with dispersion agree on the sign, and span 0.13 eV, or 10% of r²SCAN+rVV10's value. RPBE, without dispersion, has the same sign as r²SCAN+rVV10."}, {"quantity": "reaction energy", "definition": "The energy of the products apart less that of the reactants apart. It's negative where the step releases energy. The surface after was relaxed from this path's end, and may not be in its lowest form.", "eV": {"r²SCAN+rVV10": 0.02, "HSE06-D3(BJ)": -0.12, "rev-vdW-DF2": -0.02, "RPBE": 0.08}, "agreement": "The slab's 3 methods with dispersion lie on both sides of zero, and span 0.14 eV."}, {"quantity": "reaction energy before anything leaves", "definition": "The energy of the path's end less that of the reactants apart.", "eV": {"r²SCAN+rVV10": -0.3, "HSE06-D3(BJ)": -0.49, "rev-vdW-DF2": -0.33, "RPBE": 0.31}, "agreement": "The slab's 3 methods with dispersion agree on the sign, and span 0.19 eV, or 63% of r²SCAN+rVV10's value. RPBE, without dispersion, has the opposite sign to r²SCAN+rVV10."}, {"quantity": "desorption energy of what leaves", "definition": "The energy of the products apart less that of the path's end. It includes the surface's relaxation afterwards, and no barrier to it was searched for.", "eV": {"r²SCAN+rVV10": 0.31, "HSE06-D3(BJ)": 0.37, "rev-vdW-DF2": 0.31, "RPBE": -0.23}, "agreement": "The slab's 3 methods with dispersion agree on the sign, and span 0.06 eV, or 19% of r²SCAN+rVV10's value. RPBE, without dispersion, has the opposite sign to r²SCAN+rVV10."}, {"quantity": "reaction energy once the surface has settled", "definition": "The same equation's energy, with the surface after in the lowest form that a separate search found for the ligand on that atom. It was relaxed by DFT, at a cutoff of 570 eV throughout, and no path to it was calculated. This record's doubts don't cover that form.", "eV": {"r²SCAN+rVV10": -0.14, "rev-vdW-DF2": -0.15, "RPBE": 0.05, "HSE06-D3(BJ)": -0.21, "ωB97M-V": -0.07}, "agreement": "The slab's 4 methods with dispersion agree on the sign, and span 0.14 eV, or 100% of r²SCAN+rVV10's value. RPBE, without dispersion, has the opposite sign to r²SCAN+rVV10."}], "notes": ["No rate is given, since the barrier or the vibrations that were calculated don't support one."], "states": {"about": "All of these are r²SCAN+rVV10's, unless a key names another method. An atom's number is its place in the cell, and a bonded neighbour is any atom within about 1.3 times the sum of the covalent radii, which at a saddle can be a mere contact. Energies count from the surface before the step, with any arriving gas far away. An imaginary wavenumber is from DFT's curvature along a direction that the optimiser's model gave, so its size is a lower limit. A slab's gap and edges are those of the whole thin slab at its k-points, surface states and underside included, so they aren't the material's own. Where a molecule has no bound empty level, its LUMO is a state of its box. The dipole is the whole cell's, and is positive where its positive end is on top.", "in_order": [{"state": "the surface before the step", "is": "a minimum", "lengths_Å": {"F131–Zr112": 1.89}, "bonded_neighbours_Å": {"Zr112": "F131 1.89, F102 2.20, F118 2.23, F121 2.33, F117 2.41, O109 2.03, O88 2.17, O86 2.19", "F131": "Zr112 1.89"}, "bader_charges_e": {"Zr112": 2.78, "F131": -0.65}, "gap_eV": {"r²SCAN+rVV10": 4.72, "HSE06-D3(BJ)": 5.87}, "band_edges_from_the_vacuum_eV": {"r²SCAN+rVV10": {"highest_filled": -9.63, "lowest_empty": -4.91}, "HSE06-D3(BJ)": {"highest_filled": -10.51, "lowest_empty": -4.64}}, "dipole_e_Å": 0.02}, {"state": "the arriving gas", "is": "a molecule of SiC₅H₁₅N", "lengths_Å": {"Si133–N146": 1.74}, "bonded_neighbours_Å": {"Si133": "N146 1.74, C142 1.87, C138 1.87, C134 1.88", "N146": "C148 1.45, C147 1.45, Si133 1.74"}, "bader_charges_e": {"Si133": 3.02, "N146": -1.51}, "homo_lumo_gap_eV": {"r²SCAN+rVV10": 4.76, "HSE06-D3(BJ)": 5.12}}, {"state": "the adsorbed complex", "is": "a minimum off the path, the lowest that was found with the gas whole, which may lie at another site", "energy_eV": -1.3, "lengths_Å": {"Si133–N146": 1.86, "N146–Zr107": 2.33, "C148–Zr107": 3.06}, "bonded_neighbours_Å": {"Zr107": "F128 1.95, F121 2.05, F101 2.18, F125 2.20, F132 2.26, O109 2.22, N146 2.33", "Si133": "N146 1.86, C142 1.86, C138 1.86, C134 1.87", "N146": "C147 1.50, C148 1.50, Si133 1.86, Zr107 2.33", "C148": "H152 1.09, H154 1.09, H153 1.09, N146 1.50"}, "bader_charges_e": {"Zr107": 2.79, "Si133": 2.97, "N146": -1.44, "C148": 0.27, "sum over the atoms from the gas": 0.25}, "gap_eV": {"r²SCAN+rVV10": 4.39, "HSE06-D3(BJ)": 5.4}, "dipole_e_Å": 1.38, "other_bonds_since_the_reactants": "Zr103–F128, Zr107–F132 and Zr107–N146 formed, and O80–Zr107, O88–Zr107, O91–Zr107, F95–Zr107 and Zr106–F124 parted"}, {"state": "the path's start", "is": "a minimum", "energy_eV": -0.55, "lengths_Å": {"N146–Zr112": 2.72, "Si133–F131": 2.84, "Si133–N146": 1.84, "F131–Zr112": 1.91}, "other_bonds_since_the_reactants": "Zr107–F125 parted"}, {"state": "the saddle", "is": "a saddle", "energy_eV": 0.53, "lengths_Å": {"N146–Zr112": 2.22, "Si133–F131": 1.85, "Si133–N146": 2.24, "F131–Zr112": 2.12}, "angles_deg": {"Si133–N146–Zr112": 96, "F131–Zr112–N146": 65, "N146–Si133–F131": 68, "Zr112–F131–Si133": 113}, "imaginary_wavenumber_per_cm": 128, "bonded_neighbours_Å": {"Zr112": "O109 2.05, O88 2.54, F118 2.10, F131 2.12, F121 2.16, F102 2.33, F117 2.35, N146 2.22", "F131": "Si133 1.85, Zr112 2.12", "Si133": "F131 1.85, C138 1.87, C134 1.87, C142 1.89, N146 2.24", "N146": "C147 1.47, C148 1.49, Zr112 2.22, Si133 2.24"}, "bader_charges_e": {"Zr112": 2.73, "F131": -0.82, "Si133": 2.96, "N146": -1.26}, "gap_eV": {"r²SCAN+rVV10": 2.25, "HSE06-D3(BJ)": 3.11}, "dipole_e_Å": 0.63, "other_bonds_since_the_reactants": "O86–Zr112, Zr106–F124 and Zr107–F125 parted"}, {"state": "the path's end", "is": "a minimum", "energy_eV": -0.3, "lengths_Å": {"N146–Zr112": 1.98, "Si133–F131": 1.69, "Si133–N146": 3.69, "F131–Zr112": 2.29}, "bonded_neighbours_Å": {"Zr112": "N146 1.98, O109 2.08, F121 2.09, F118 2.10, F131 2.29, F102 2.52, F117 2.55", "F131": "Si133 1.69, Zr112 2.29", "Si133": "F131 1.69, C138 1.84, C142 1.85, C134 1.85", "N146": "C147 1.46, C148 1.46, Zr112 1.98"}, "bader_charges_e": {"Zr112": 2.66, "F131": -0.88, "Si133": 3.03, "N146": -1.2}, "gap_eV": {"r²SCAN+rVV10": 2.72, "HSE06-D3(BJ)": 3.62}, "dipole_e_Å": 1.22, "other_bonds_since_the_reactants": "O86–Zr112, O88–Zr112, Zr106–F124 and Zr107–F125 parted"}, {"state": "the surface after the step", "is": "a minimum", "lengths_Å": {"N146–Zr112": 1.98}, "bonded_neighbours_Å": {"Zr112": "N146 1.98, O109 2.02, O88 2.34, O86 2.48, F118 2.17, F102 2.23, F117 2.29, F121 2.48, C148 2.88", "N146": "C147 1.45, C148 1.46, Zr112 1.98"}, "bader_charges_e": {"Zr112": 2.62, "N146": -1.21}, "gap_eV": {"r²SCAN+rVV10": 2.14, "HSE06-D3(BJ)": 3.03}, "band_edges_from_the_vacuum_eV": {"r²SCAN+rVV10": {"highest_filled": -6.51, "lowest_empty": -4.38}, "HSE06-D3(BJ)": {"highest_filled": -7.15, "lowest_empty": -4.12}}, "dipole_e_Å": 0.43, "other_bonds_since_the_reactants": "Zr112–C148 formed, and Zr106–F124 and Zr107–F125 parted"}, {"state": "the leaving gas", "is": "a molecule of SiC₃H₉F", "lengths_Å": {"Si133–F131": 1.61}, "bonded_neighbours_Å": {"F131": "Si133 1.61", "Si133": "F131 1.61, C134 1.86, C138 1.86, C142 1.86"}, "bader_charges_e": {"F131": -0.88, "Si133": 3.06}, "homo_lumo_gap_eV": {"r²SCAN+rVV10": 7.31, "HSE06-D3(BJ)": 7.63}}]}, "structures": {"about": "Positions in Å of the reacting groups and the atoms that hold them, with the vacuum along +z. The minima and saddles are r²SCAN+rVV10's. The slab is periodic in its plane, so two bonded atoms may be printed a cell apart.", "the path's start": "Zr112 -1.41 3.35 15.44; F131 -0.74 4.48 16.82; Si133 -2.02 3.56 19.18; C134 -2.62 2.65 20.71; H135 -2.74 3.39 21.50; H136 -3.58 2.16 20.57; H137 -1.91 1.90 21.07; C138 -3.42 4.65 18.62; H139 -3.71 5.26 19.49; H140 -3.15 5.34 17.82; H141 -4.30 4.09 18.31; C142 -0.54 4.56 19.73; H143 -0.91 5.32 20.42; H144 0.18 3.95 20.27; H145 -0.03 5.07 18.92; N146 -1.56 2.28 17.94; C147 -2.49 1.15 18.07; C148 -0.21 1.79 18.33; H149 -3.52 1.48 17.96; H150 -2.37 0.64 19.03; H151 -2.29 0.40 17.30; H152 0.54 2.56 18.17; H153 -0.20 1.49 19.38; H154 0.05 0.91 17.74", "the saddle": "Zr112 -1.51 3.40 15.66; F131 -0.73 4.74 17.10; Si133 -1.69 4.75 18.68; C134 -1.12 4.08 20.33; H135 -1.43 4.83 21.06; H136 -1.54 3.13 20.63; H137 -0.03 4.02 20.40; C138 -3.54 4.95 18.56; H139 -3.81 5.50 19.47; H140 -3.84 5.60 17.74; H141 -4.15 4.05 18.53; C142 -1.13 6.56 18.83; H143 -1.52 6.99 19.75; H144 -0.05 6.67 18.83; H145 -1.52 7.17 18.01; N146 -1.63 2.70 17.76; C147 -2.71 1.81 18.22; C148 -0.36 2.11 18.25; H149 -3.68 2.14 17.88; H150 -2.71 1.78 19.31; H151 -2.54 0.79 17.86; H152 0.48 2.79 18.11; H153 -0.45 1.89 19.31; H154 -0.15 1.17 17.74", "the path's end": "Zr112 -1.49 3.30 16.05; F131 -1.02 5.02 17.49; Si133 -1.68 5.90 18.77; C134 -0.79 5.24 20.26; H135 -0.99 5.88 21.12; H136 -1.12 4.23 20.51; H137 0.29 5.22 20.10; C138 -3.49 5.53 18.75; H139 -3.95 5.96 19.65; H140 -3.99 5.98 17.89; H141 -3.70 4.46 18.75; C142 -1.29 7.67 18.44; H143 -1.60 8.26 19.31; H144 -0.23 7.85 18.28; H145 -1.86 8.07 17.59; N146 -1.47 2.34 17.79; C147 -2.55 1.63 18.46; C148 -0.19 2.17 18.49; H149 -3.50 1.80 17.96; H150 -2.63 1.98 19.49; H151 -2.34 0.56 18.47; H152 0.56 2.89 18.15; H153 -0.34 2.31 19.56; H154 0.19 1.16 18.32"}, "notes_on_the_results": {"doubts": ["The path's start lies 0.74 eV above the adsorbed complex. No path up to it was converged, so a higher saddle may lie there.", "The highest saddle lies 0.7 eV above the top of the potential's best path. Either the potential is that far off here, or DFT has lost a lower route.", "In the adsorbed complex, from which the barrier counts, the gas is bonded to Zr107 and not to the reacting site. It binds there by 1.30 eV in r²SCAN+rVV10, so much of that value may be its release, and not the reaction's own barrier.", "In the adsorbed complex, from which the barrier counts, Zr107 has moved 1.2 Å from its site and let go of O80, O88, O91 and F95, and F132 has swung aside to bridge to it. No path straight on from that complex was calculated, so the exchange may be easier there. "]}, "run_times": ["search for a molecule's low forms with the learned potential OrbMol-v2, 2 runs (14 to 22 atoms): 22 to 108 s each on 8 vCPUs (AMD EPYC).", "search for the step's paths with the learned potential PET-MAD and D3(BJ) (154 atoms): 6,225 s on 16 vCPUs (AMD EPYC).", "r²SCAN+rVV10 relaxation, with the learned potential PET-MAD choosing the steps, 14 runs (132 to 154 atoms): 43 to 447 s each on 16 vCPUs (AMD EPYC, AMD EPYC 9755, Intel Xeon, Intel Xeon 6975P-C).", "r²SCAN+rVV10 single point, with a search for lower electronic states, 17 runs (132 to 154 atoms): 85 to 466 s each on 16 vCPUs (AMD EPYC, AMD EPYC 9755, Intel Xeon, Intel Xeon Platinum 8488C).", "r²SCAN+rVV10 relaxation of a molecule in the DFT code, with the learned potential PET-MAD choosing the steps, 3 runs (14 to 22 atoms): 24 to 88 s each on 8 vCPUs (AMD EPYC, Intel Xeon).", "r²SCAN+rVV10 single point of a molecule in the DFT code, with a search for lower electronic states, 5 runs (14 to 22 atoms): 28 to 99 s each on 8 vCPUs (AMD EPYC, AMD EPYC 9755, Intel Xeon).", "r²SCAN+rVV10 search for saddles and their ends in the DFT code, with the learned potential PET-MAD choosing the steps (154 atoms): 1,271 s on 16 vCPUs (AMD EPYC).", "rev-vdW-DF2 single point of a molecule in the DFT code, with a search for lower electronic states, 4 runs (14 to 22 atoms): 25 to 100 s each on 8 vCPUs (AMD EPYC, Intel Xeon).", "RPBE single point of a molecule in the DFT code, with a search for lower electronic states, 4 runs (14 to 22 atoms): 15 to 53 s each on 8 vCPUs (AMD EPYC, Intel Xeon).", "HSE06-D3(BJ) single point of a molecule in the DFT code, with a search for lower electronic states, 2 runs (22 atoms): 17 to 21 s each on one H200.", "HSE06-D3(BJ) single point of a molecule in the DFT code, with a search for lower electronic states, 2 runs (14 atoms): 38 to 41 s each on 8 vCPUs (AMD EPYC).", "rev-vdW-DF2 single point, with a search for lower electronic states, 3 runs (132 to 154 atoms): 47 to 223 s each on 16 vCPUs (AMD EPYC, AMD EPYC 9755, Intel Xeon).", "RPBE single point, with a search for lower electronic states, 3 runs (132 to 154 atoms): 34 to 235 s each on 16 vCPUs (AMD EPYC, AMD EPYC 9755, Intel Xeon).", "HSE06-D3(BJ) single point, with a search for lower electronic states (132 atoms): 19 s on one H200.", "rev-vdW-DF2 single points on 4 structures in the DFT code, with a search for lower electronic states (154 atoms): 459 s on 16 vCPUs (AMD EPYC).", "RPBE single points on 4 structures in the DFT code, with a search for lower electronic states (154 atoms): 778 s on 16 vCPUs (Intel Xeon).", "HSE06-D3(BJ) single points on 4 structures in the DFT code, with a search for lower electronic states (154 atoms): 101 s on one H100.", "r²SCAN+rVV10 force constants by finite differences in the DFT code, 6 runs (132 to 154 atoms): 121 to 1,835 s each on 16 vCPUs (AMD EPYC, AMD EPYC 9755, Intel Xeon).", "r²SCAN+rVV10 force constants by finite differences in the DFT code, 2 runs (14 to 22 atoms): 302 to 501 s each on 8 vCPUs (AMD EPYC, Intel Xeon).", "search for bound states with the learned potential PET-MAD and D3(BJ), 2 runs (154 atoms): 525 to 732 s each on 16 vCPUs (AMD EPYC 9755, Intel Xeon).", "HSE06-D3(BJ) single point, with a search for lower electronic states (154 atoms): 22 s on one H100.", "ωB97M-V single point, with a search for lower electronic states (132 atoms): 46 s on one H200.", "search for low forms with the learned potential PET-MAD and D3(BJ) (140 atoms): 1,395 s on 16 vCPUs (AMD EPYC).", "HSE06-D3(BJ) single point, with a search for lower electronic states (140 atoms): 680 s on 16 vCPUs (Intel Xeon).", "ωB97M-V single point, with a search for lower electronic states (140 atoms): 2,139 s on 16 vCPUs (AMD EPYC).", "r²SCAN+rVV10 relaxation of a molecule in the DFT code, with the learned potential OrbMol-v2 choosing the steps, 2 runs (14 to 22 atoms): 19 to 61 s each on 16 vCPUs (AMD EPYC).", "ωB97M-V single point of a molecule in the DFT code, with a search for lower electronic states, 2 runs (14 to 22 atoms): 18 to 19 s each on one H200.", "a run of the DFT code that needed more memory (14 atoms): 55 s on 8 vCPUs (AMD EPYC)."]}